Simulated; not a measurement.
{"formula": "Bi2ZnTiO6", "space_group": "Amm2", "property": "refractive index and optical absorption", "method": {"name": "r²SCAN with spin–orbit coupling, by independent particles, with the shift that would give HSE06's gap without the coupling, and without excitons, local fields or phonons", "program": "dft", "known_error": "In our tests it missed 15 measured gaps of compounds of Tl, Pb or Bi by 0.4 eV on average, mostly too low, and eight refractive indices were 4% too high."}, "notes": ["Each transition is smeared by 0.1 eV, which limits how well an onset is placed.", "The onsets share the error of HSE06's gap. In our tests on 25 oxides of early transition metals to which it gave 2 to 4 eV, HSE06 missed the measured gap, mostly an edge of absorption, by 0.4 eV on average, and was usually too wide.", "The remaining notes are on the crystal's structure and ground state.", "With spin–orbit coupling a gap in r²SCAN is usually too narrow, so it needn't be nearer the real one than the gap without."], "structure": {"cell": {"a": 7.435, "b": 5.894, "c": 6.342}, "sites": [["Bi", "4c", 0.2314, 0, 0], ["Zn", "2a", 0, 0, 0.426], ["Ti", "2b", 0.5, 0, 0.4308], ["O", "4c", 0.2588, 0, 0.3328], ["O", "4d", 0, 0.2211, 0.0871], ["O", "4e", 0.5, 0.2475, 0.5985]], "relaxed_in": "r²SCAN", "starting_structure": "a calculated one from the Materials Project"}, "values": {"refractive_index_at_long_wavelengths": 2.25, "electronic_permittivity": 5.07, "refractive_index_at_589_nm": 2.33, "refractive_index_at_589_nm_by_polarisation": {"along a": 2.43, "along b": 2.38, "along c": 2.19}, "birefringence_at_long_wavelengths": 0.211, "birefringence_at_589_nm": 0.238, "abbe_number": 20, "onset_of_direct_absorption_at_1_per_μm_eV": 3.87, "onset_above_band_gap_eV": 0.27, "onset_of_direct_absorption_at_10_per_μm_eV": 4.38, "direct_absorption_at_589_nm_per_μm": 0, "efficiency_of_an_ideal_solar_cell_0.5_μm_thick_by_direct_absorption_percent": 0.1}, "ground_state": {"method": "r²SCAN", "program": "dft", "energy_above_hull_meV_per_atom": 53, "magnetic_order": "none"}, "notes_on_the_results": {"notes": ["Every transition is moved up by 0.92 eV, which without the coupling would make the least direct gap 4.11 eV, as in HSE06. The coupling narrows r²SCAN's least direct gap by 0.28 eV, to 2.92 eV, which the shift makes 3.84 eV. It narrows r²SCAN's band gap by 0.29 eV, and the same change turns the 3.89 eV in HSE06 into 3.60 eV.", "Some polarisation reaches 1 per μm at 3.84 eV, and at 4.18 eV all of them do, a spread of 0.35 eV. By axis, it is first reached at 4.18 eV along a, 3.89 eV along b and 3.84 eV along c.", "Up to 11 eV, the mean ε₂, smoothed by 0.1 eV, has peaks of 8.0 at 5.6 eV and 7.2 at 8.1 eV.", "Without the coupling, by the same functional and shift, absorption would reach 1 per μm at 4.18 eV, which is 0.29 eV above its band gap of 3.89 eV; the spread between polarisations would be 0.58 eV; the index at 589 nm would be 2.29; the Abbe number would be 23.4; a film's efficiency would be 0.0%.", "The remaining notes are on the crystal's structure and ground state.", "Another structure of this formula, one from the Materials Project in space group Cm, lies 18 meV per atom below the crystal.", "Without spin–orbit coupling, a wide gap in r²SCAN of an oxide of Bi is typically within about 10% of the measured edge of absorption."]}, "run_times": {"this_property": ["r²SCAN single point (10 atoms, 72 k-points): 7 s on 4 vCPUs (AMD EPYC).", "HSE06 single point with band energies (10 atoms, 63 k-points, bands at 8 k-points): 14 s on 16 vCPUs (AMD EPYC).", "r²SCAN+SOC single point with band energies (10 atoms, 72 k-points, with a search for the band edges over many further k-points): 9 s on 16 vCPUs (AMD EPYC).", "r²SCAN+SOC single point with independent-particle optics (10 atoms, 128 k-points, 8,192-point k-mesh for the optics, 162 bands): 12 min on 16 vCPUs (AMD EPYC).", "r²SCAN single point with independent-particle optics (10 atoms, 128 k-points, 8,192-point k-mesh for the optics, 81 bands): 86 s on 16 vCPUs (AMD EPYC).", "r²SCAN single point with independent-particle optics (10 atoms, 144 k-points, 72-point k-mesh for the optics, 81 bands, k·p interpolation between the k-points): 53 s on 4 vCPUs (AMD EPYC).", "Together these used 3.7 vCPU-hours."]}}